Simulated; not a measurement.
{"formula": "Ti2CN", "space_group": "P4/mmm", "property": "thermal expansion", "method": {"name": "the quasi-harmonic approximation to first order (Grüneisen's relation), by finite displacements in r²SCAN", "program": "The DFT code for the forces and stresses, with our own scripts for the phonons and their sums", "known_error": "In our test of r²SCAN on 24 metals, mostly elements, the mean coefficient near 300 K was typically 10% from the measured one, and nine in ten were within 27%, while along an axis r²SCAN and PBEsol differed by up to 7 × 10⁻⁶/K in seven metals, and by 17 in a layered one."}, "notes": ["The phonons are frozen waves at 3 special wavevectors, in supercells of up to 16 atoms, with the crystal pulled and pushed by up to 0.8%.", "The modes and the stiffness are kept as at 0 K, so above 300 K a real crystal's coefficient usually rises further than these do.", "The full quasi-harmonic approximation, which lets the crystal soften as it swells and here, as a simplification, takes each frequency as a straight line in the strain, is no surer than the first order.", "In our test, a finer set of wavevectors typically moved the Grüneisen parameter of a group of modes by under 0.1, but by up to 0.4, and its mean frequency by up to 6%.", "The listed modes are at the volume of 0 K, and their Grüneisen parameters are for pressure from all sides. A single mode's is less sure than a group's, above all at a low frequency.", "In a metal the axes are much less sure than their mean.", "Left out are defects, melting and other changes of phase, and any anharmonicity beyond the modes' shift with strain.", "A mean coefficient is over the directions, and at one temperature unless a range is named. The bulk moduli are Reuss's bound. Those at 0 and 300 K are the static lattice's at those temperatures' volumes, so they have only the softening that comes from swelling. The modes are grouped by frequency, and their Grüneisen parameters are weighted by heat capacity. Those, the thermal pressures and any compliances are at the volume of 0 K with zero-point motion, and the mean coefficient is the thermal pressure over three times the modulus there.", "Wavevectors q are in the reciprocal axes of the conventional cell."], "caution": "The crystal's structure or ground state is in some doubt; see the notes after the results.", "values": {"mean_linear_expansion_at_300_K_1e-6_per_K": 6.8, "expansion_by_axis_at_300_K_1e-6_per_K": {"a": 7.0, "b": 7.0, "c": 6.6}, "thermal_pressure_by_axis_at_300_K_MPa_per_K": {"a": 5.7, "b": 5.7, "c": 5.5}, "compliances_at_0_K_per_TPa": {"S11 + S12": 1.59, "S13": -0.37, "S33": 1.95}, "mean_linear_expansion_by_temperature_1e-6_per_K": {"100 K": 2.1, "200 K": 5.1, "300 K": 6.8, "400 K": 7.7, "500 K": 8.2, "700 K": 8.7, "1000 K": 9.1, "1300 K": 9.2}, "mean_linear_expansion_from_300_to_1000_K_1e-6_per_K": 8.5, "fully_quasi_harmonic_expansion_at_300_K_1e-6_per_K": 7.1, "electrons_part_of_expansion_1e-6_per_K": 0.1, "mean_gruneisen_parameter_at_300_K": 1.85, "mean_frequency_by_third_of_the_modes_cm-1": {"lowest": 236, "middle": 423, "highest": 597}, "gruneisen_parameter_by_third_of_the_modes": {"lowest": 2.2, "middle": 1.8, "highest": 1.5}, "part_of_mean_expansion_by_third_of_the_modes_1e-6_per_K": {"lowest": 3.3, "middle": 2.2, "highest": 1.3}, "thermal_pressure_at_300_K_MPa_per_K": 5.6, "zero_point_swelling_percent_of_volume": 0.77, "volume_at_300_K_Å3_per_atom": 9.88, "density_at_300_K_g_per_cm3": 5.11, "static_bulk_modulus_GPa": 281, "bulk_modulus_at_0_K_GPa": 274, "bulk_modulus_at_300_K_GPa": 271, "heat_capacity_at_constant_pressure_at_300_K_J_per_K_mol_atoms": 18.2, "specific_heat_at_300_K_J_per_g_K": 0.598, "electrons_part_of_heat_capacity_J_per_K_mol_atoms": 0.2, "calculated_wavevectors": [{"at": "q = (1/4, 0, 1/4)", "percent_of_zone": 25.0, "modes_as_cm-1_and_gruneisen_parameter": [[167, 2.3], [169, 2.3], [262, 2.22], [266, 1.95], [294, 1.44], [363, 1.64], [511, 1.88], [514, 1.85], [530, 1.7], [567, 1.56], [626, 1.37], [640, 1.3]]}, {"at": "q = (1/4, 1/4, 1/4)", "percent_of_zone": 50.0, "modes_as_cm-1_and_gruneisen_parameter": [[166, 3.7], [232, 0.88], [247, 2.21], [305, 1.69], [306, 1.87], [347, 1.66], [485, 2.0], [517, 1.77], [532, 1.67], [583, 1.58], [618, 1.34], [659, 1.25]]}, {"at": "q = (1/2, 1/4, 1/4)", "percent_of_zone": 25.0, "modes_as_cm-1_and_gruneisen_parameter": [[233, 2.64], [242, 2.34], [275, 1.9], [282, 1.91], [350, 1.77], [374, 1.54], [513, 1.7], [524, 1.67], [530, 1.66], [603, 1.42], [612, 1.33], [655, 1.22]]}]}, "measured": ["Measured on TiC0.5N0.5 (alloy, Fm-3m): linear thermal expansion coefficient 8.8 10⁻⁶/K (298 to 1273 K, high-temperature powder XRD)."], "structure": {"cell": {"a": 3.025, "c": 4.275}, "sites": [["Ti", "1a", 0, 0, 0], ["Ti", "1d", 0.5, 0.5, 0.5], ["C", "1b", 0, 0, 0.5], ["N", "1c", 0.5, 0.5, 0]], "relaxed_in": "r²SCAN", "starting_structure": "an ordered model of a disordered alloy, made by putting other elements into a structure from the Materials Project or the Crystallography Open Database and relaxing it with the learned potential PET-OMat"}, "ground_state": {"method": "r²SCAN", "program": "dft", "energy_above_hull_meV_per_atom": 6, "magnetic_order": "none"}, "notes_on_the_results": {"notes": ["The wavevectors were chosen by the learned potentials PET-OMAD and PET-MAD, which give 7.1 and 6.3 × 10⁻⁶/K for the mean coefficient, on structures that the potentials relaxed and DFT didn't. In our tests such a set typically missed a denser one's mean coefficient by 1%, and one time in ten by 4%, and an axis by three times as much.", "No mode at these wavevectors has a negative Grüneisen parameter.", "In DFT the crystal has no imaginary mode at the wavevectors that were calculated for these numbers, near the volume that zero-point motion gives it. The electrons are smeared by 0.25 eV, which can hide an instability that comes from states near the Fermi level. The crystal is stable throughout the zone in the learned potentials PET-OMAD, PET-MAD and PET-OMat, on structures that the potentials relaxed and DFT didn't.", "A separate calculation of its harmonic spectrum, by frozen waves, found no imaginary mode at its own wavevectors.", "The remaining notes are on the crystal's structure and ground state.", "The crystal lies 6 meV per atom above another structure of this formula, one from our own calculations in space group I4_1/amd."]}, "run_times": {"this_property": ["The learned potential PET-OMAD, relaxation, and quasi-harmonic phonons in supercells (4-atom unit cell): 52 s on 4 vCPUs (Intel Xeon).", "The learned potential PET-MAD, relaxation, and quasi-harmonic phonons in supercells (4-atom unit cell): 1.8 min on 4 vCPUs (AMD EPYC).", "The learned potential PET-OMat, relaxation, and quasi-harmonic phonons in supercells (4-atom unit cell): 84 s on 4 vCPUs (AMD EPYC).", "r²SCAN single point, 10 runs (4 atoms, 3,528 k-points): 9 to 12 s each on 4 vCPUs (AMD EPYC), summing to 1.8 min.", "r²SCAN single point, 44 runs (16 atoms, 192 k-points): 10 to 23 s each on 16 vCPUs (AMD EPYC), summing to 10 min.", "Together these used 3.2 vCPU-hours."]}}